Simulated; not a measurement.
{"formula": "Mn2CoRu", "space_group": "Imm2", "property": "magnetic ground state among collinear orders", "method": {"name": "r²SCAN", "program": "dft", "known_error": "On metals of V to Ni other than oxides and halides in our tests, it told rightly whether a magnet has a net moment or is an antiferromagnet in 82 of 96, made strong magnets' net moments 14% too large on average, and gave moments to 13 of 22 that have no magnetic order. Its competing phases and elements may have used any of our builds. Put on one zero, their energies agreed within 0.13 meV per atom in nine of ten, but about one magnetic run in fifty ended in another state."}, "notes": ["The moments are spins alone, and a site's is that within a sphere whose radius is about 0.4 of its atom's shortest bond.", "A label such as Mn1 counts that element's sites, in the structure's order.", "r²SCAN puts the magnetic metals Cr, Fe and Co too low in energy beside many of their compounds, so one that has been made can seem unstable, most of all where that element is among its competing phases.", "Plain r²SCAN's moments in the antiferromagnetic metals that we tested were about right where the measured ones are large, but 1 to 2 μB too high where those are about 2 μB or less. Plain r²SCAN also gives moments, small or large, to many metals that have no magnetic order.", "r²SCAN's large moments on Mn made several metals' volumes over 5% too large in our tests."], "caution": "Some of these results are doubtful; see the notes after them.", "structure": {"cell": {"a": 3.065, "b": 4.126, "c": 8.222}, "sites": [["Mn", "2a", 0, 0, 0], ["Mn", "2b", 0, 0.5, 0.2426], ["Co", "2a", 0, 0, 0.4987], ["Ru", "2b", 0, 0.5, 0.757]], "relaxed_in": "r²SCAN", "starting_structure": "a calculated one from the Alexandria database"}, "values": {"magnetic_order": "antiferromagnetic", "kind_of_order_is_decided_in_this_method": true, "net_moment_μB_per_formula_unit": 0.0, "site_moments_μB": {"Mn1": [3.5, -3.5], "Mn2": [3.52, -3.52], "Co": [1.86, -1.86], "Ru": [0.06, -0.06]}, "list_of_orders": [{"order": "the ground state's order (spins opposed in none of the Co–Mn2 pairs at 2.52 Å, none of the Co–Mn1 pairs at 2.57 Å and all of the Mn1–Mn2 pairs at 2.61 Å)", "energy_meV_per_magnetic_atom": -179}, {"order": "spins opposed in all of the Co–Mn2 pairs at 2.52 Å, none of the Co–Mn1 pairs at 2.57 Å and all of the Mn1–Mn2 pairs at 2.61 Å", "energy_meV_per_magnetic_atom": -40}, {"order": "spins opposed in all of the Co–Mn2 pairs at 2.52 Å, none of the Co–Mn1 pairs at 2.57 Å and none of the Mn1–Mn2 pairs at 2.61 Å", "energy_meV_per_magnetic_atom": -35}, {"order": "parallel spins", "energy_meV_per_magnetic_atom": 0}, {"order": "Co opposed to Mn (spins opposed in all of the Co–Mn2 pairs at 2.52 Å, all of the Co–Mn1 pairs at 2.57 Å and none of the Mn1–Mn2 pairs at 2.61 Å)", "energy_meV_per_magnetic_atom": 166}]}, "ground_state": {"method": "r²SCAN", "program": "dft", "energy_above_hull_meV_per_atom": 65}, "notes_on_the_results": {"notes": ["By their coarse meshes of k-points, the list's energies can be several meV off.", "The crystal's relaxation began in space group I-4m2 with 4 atoms in the primitive cell, and didn't keep that symmetry.", "Spins are parallel out to 2.57 Å, and opposed in all of the Mn1–Mn2 pairs at 2.61 Å and in none at 2.87 Å. The spins form (001) layers 2.1 Å apart, two up and two down.", "This is the lowest state found from 31 collinear starts. The list's distances and energies, per Mn or Co atom, are from rougher runs with fewer k-points, on one structure close to the final one. With the two compared states relaxed and with the full k-points, this state lies 324 meV per Mn or Co atom below the state that parallel spins led to. Some spins of a parallel start turned over by themselves, so there is no relaxed parallel state to compare with. In the list, the lowest state with parallel spins has a net 8.7 μB per formula unit, and the compared run has 4.7. The list leaves out further states, from +6.5 up.", "Parallel spins lie far closer to this order in the list, so they have a lower state than the one that was relaxed. The final difference is then too large for a coupling of the spins."]}}